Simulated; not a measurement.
{"material": "amorphous Si₅₈Mg₃₄Ca₈ oxynitride with 24% N", "nominal_atomic_percent": {"Ca": 3.32, "Mg": 14.1, "N": 14.04, "O": 44.47, "Si": 24.06}, "how_its_cells_were_made": "The learned potential PET-MAD-S 1.6 cooled 6 melts of about 100 atoms (starting temperature 3700 to 4100 K) at 81 to 90 K/ps, with its pressure corrected to DFT's, to 45% of their starting temperature, and then to 300 K in a few ps. VASP, in r²SCAN+rVV10 without spin, then relaxed each glass's atoms and volume at 0 K. Springs kept the hot anions from pairing. So fast a quench leaves more disorder than a real glass has, and the composition may really crystallise or unmix.", "cells": 6, "density": {"method": "The volume that VASP's r²SCAN+rVV10 gave after the learned potential's quench.", "known_error": "It was 4% from the measured density (root mean square) in 45 oxide glasses and dense films.", "g_per_cm3": 2.76}, "thermal_conductivity": {"method": "Calculated by the harmonic theory of Allen and Feldman, in r²SCAN+rVV10 without spin, by our plane-wave PAW DFT code. That relaxed each cell's atoms again at its volume, to 0.003 eV/Å, and found its force constants by perturbation theory, at 500 eV and Γ. They were interpolated to 4×4×4 wavevectors, with the long-ranged forces of the Born charges. A mode's diffusivity sums its couplings to the others by the heat flux, and we gave that sum's delta function a Gaussian's standard deviation of 1.4 to 1.5 meV, which is four spacings of the lower half of the modes. The modes have Bose–Einstein statistics, and the structure is frozen at every temperature. Anharmonicity, the long free paths of sound waves, any electrons' heat and a film's interfaces are left out.", "known_error": "It usually reads low, and it failed its check on films. For about 55 bulk oxide glasses at room temperature, it gave a median 0.8 of the measured value, and 0.65 to 1.1 for eight in ten. About a quarter of those were measured as diffusivities, which we multiplied by our own heat capacities. For 19 oxide and nitride films the median was 0.8 too, but that range was 0.5 to 1.6, and it predicted the changes between one laboratory's films no better than assuming none. In–Zn and In–Ga–Zn oxides read 0.45 to 0.75, and no oxide of Hf or Zr could be checked. Other temperatures are nearly unchecked, and the cold values can be much lower still, as Si₃N₄'s was at 100 K.", "numerical_tests": "In tests on three to fourteen oxide cells each, other k-points, a higher cutoff or HSE06 moved the value at 300 K by under 2%. Twice the atoms moved Al₂O₃'s by 2%, and SiO₂'s by −1 ± 8%. VASP's force constants, with our own sum, agreed within 3% in two cells.", "at_300_k_w_per_m_k": 1.06, "its_standard_error_over_the_cells": 0.02, "by_cell_at_300_k_w_per_m_k": {"1": 1.1, "2": 1.04, "3": 1.12, "4": 1.01, "5": 1.14, "6": 0.993}, "thermal_diffusivity_at_300_k_mm2_per_s": 0.5, "by_temperature_w_per_m_k": {"100 K": 0.49, "150 K": 0.718, "200 K": 0.875, "250 K": 0.985, "300 K": 1.06, "400 K": 1.17, "500 K": 1.23, "600 K": 1.27}}, "minimum_thermal_conductivity": {"method": "Cahill and Pohl's formula, for comparison, with the speeds of sound from Voigt's averages of VASP's r²SCAN+rVV10 elastic constants. For those a learned potential proposed how the ions follow a strain.", "known_error": "For about 75 oxides and nitrides, the value at 300 K was a median 1.0 times the measured one, and 0.7 to 1.6 for eight in ten. Such cells' Young's moduli average about a fifth under the measured ones, so the speeds are probably a tenth low.", "longitudinal_and_transverse_speeds_km_per_s": [7.08, 4.02], "at_300_k_w_per_m_k": 1.3, "at_high_temperature_w_per_m_k": 1.6}, "thermodynamics": {"method": "Our harmonic sums over the same r²SCAN+rVV10 modes of our DFT code, at constant volume.", "known_error": "They weren't checked against measurements. They leave out anharmonicity, expansion, the glass transition and the configurational entropy.", "heat_capacity_j_per_g_k": {"100 K": 0.26, "150 K": 0.426, "200 K": 0.565, "250 K": 0.678, "300 K": 0.77, "400 K": 0.902, "500 K": 0.988, "600 K": 1.04}, "vibrational_entropy_at_300_k_j_per_k_and_mole_of_atoms": 14.4, "zero_point_energy_mev_per_atom": 94.0}, "vibrations": {"method": "Our sums over the same harmonic r²SCAN+rVV10 modes and Allen–Feldman diffusivities of our DFT code, with the cells pooled. A participation ratio is 1 where all atoms share a mode's energy equally.", "known_error": "They weren't checked against measurements. In four cells of various glasses, VASP's wavenumbers agreed within about 5 cm⁻¹ (root mean square). So small a cell describes the lowest band poorly, and overstates a localised mode's participation ratio.", "columns": ["per cent of the modes", "their mean diffusivity in mm²/s", "per cent of the conductivity at 300 K", "their mean participation ratio at Γ", "per cent of the infrared intensity at Γ, by the Born charges of every cell"], "by_wavenumber_per_cm": {"0 to 100": [4.0, 1.015, 12.5, 0.32, 0.5], "100 to 200": [12.9, 0.694, 27.0, 0.41, 2.4], "200 to 300": [14.7, 0.581, 23.9, 0.44, 4.5], "300 to 400": [13.8, 0.478, 16.5, 0.47, 6.2], "400 to 500": [12.4, 0.38, 10.2, 0.47, 9.1], "500 to 600": [9.3, 0.285, 4.9, 0.37, 8.8], "600 to 700": [6.2, 0.183, 1.7, 0.27, 5.3], "700 to 800": [5.3, 0.143, 0.9, 0.22, 7.7], "800 to 900": [5.0, 0.125, 0.6, 0.14, 13.8], "900 to 1000": [6.9, 0.171, 0.8, 0.16, 21.1], "1000 to 1100": [6.4, 0.222, 0.8, 0.16, 13.5], "1100 to 1200": [2.8, 0.201, 0.2, 0.08, 6.0], "1200 to 1300": [0.3, 0.074, 0.0, 0.02, 1.0]}}, "dielectric_response": {"method": "Perturbation theory in r²SCAN+rVV10 by our DFT code, on a shifted 2×2×2 mesh, with the ions' part from the harmonic modes at Γ. One soft mode can dominate that part in a cell, so these are medians over every cell.", "known_error": "These weren't themselves checked against measurements. In 356 oxide cells both constants were a median 2% above those of a method in VASP, whose static constant erred by about 25% against measured oxides. That one was 1.6 to 1.8 times too high for five of nine films with much La or Zr, and only 0.4 to 0.6 of the four highest measured constants, those of Nb₂O₅, SrTa₂O₆, LaLuO₃ and a bismuth borate.", "electronic_dielectric_constant": 2.85, "static_dielectric_constant": 8.1, "mean_born_charges_e": {"Ca": 2.38, "Mg": 2.04, "N": -2.13, "O": -1.8, "Si": 3.05}}, "run_times": ["r²SCAN+rVV10 relaxation, perturbation theory with a field and Allen–Feldman sums in our DFT code, 6 runs (99 to 101 atoms): 424 to 479 s each on 16 vCPUs (AMD EPYC)."]}